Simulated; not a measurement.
{"formula": "CaAuF6", "space_group": "P-1", "property": "a calculation that gave no result", "of": {"calculation": "magnetocrystalline anisotropy", "settings": {"functional": "r2SCAN", "self-consistent": false}}, "method": {"name": "magnetocrystalline anisotropy, for the crystal as relaxed in r²SCAN", "program": "dft"}, "notes": ["The remaining notes are on the crystal's structure and ground state.", "r²SCAN can choose the wrong magnetic order, or give one to a crystal that really has none."], "caution": "The crystal's structure or ground state is in some doubt; see the notes after the results.", "structure": {"cell": {"a": 4.226, "b": 5.304, "c": 5.633, "alpha": 96.79, "beta": 111.68, "gamma": 101.35}, "sites": [["Ca", "1a", 0, 0, 0], ["Au", "1g", 0, 0.5, 0.5], ["F", "2i", 0.0726, 0.6804, 0.2379], ["F", "2i", 0.2576, 0.2537, 0.4405], ["F", "2i", 0.3823, 0.7904, 0.8485]], "relaxed_in": "r²SCAN", "starting_structure": "a calculated one from the Alexandria database"}, "ground_state": {"method": "r²SCAN", "program": "dft", "energy_above_hull_meV_per_atom": 67, "magnetic_order": "antiferromagnetic"}, "notes_on_the_results": {"notes": ["The anisotropy is not settled, since second variation couldn't be solved, and self-consistent runs alone aren't made for an order of so low a symmetry. The finest k-mesh has 48 points, with a smearing of 0.05 eV.", "The remaining notes are on the crystal's structure and ground state.", "The crystal's relaxation began in space group R-3 with 8 atoms in the primitive cell, and didn't keep that symmetry.", "Without a U, the gap in r²SCAN of a compound with moments on an open d shell can be several times too narrow."]}, "run_times": {"this_calculation": ["r²SCAN single point with force-theorem magnetic anisotropy, stopped by an error (16 atoms, 48 k-points, spin-polarised): 18 s on 16 vCPUs (AMD EPYC).", "r²SCAN single point (16 atoms, 48 k-points, spin-polarised): 11 s on 16 vCPUs (AMD EPYC).", "pymatgen, Ewald sums of magnetic dipoles: 1 s on 4 vCPUs (AMD EPYC).", "Together these used 7.8 vCPU-minutes."]}}